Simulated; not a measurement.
{"formula": "YAuGa", "space_group": "C2/m", "property": "electric field gradients and quadrupole couplings", "method": {"name": "r²SCAN", "program": "dft", "known_error": "These runs use's own PAW data, which differ from the ground state's."}, "notes": ["The gradients are for atoms at rest. Vzz is the tensor's principal value of largest size. A coupling is the size of eQVzz/h, for the isotope's tabulated quadrupole moment Q (Stone, IAEA, INDC(NDS)-0833, 2021).", "Spin–orbit coupling is left out, which can move the gradients at and beside Au. In our tests it moved some heavy elements' by next to nothing, and Bi's in Bi₂Se₃ by over half."], "caution": "Some of these results are doubtful; see the notes after them.", "values": {"sites": {"Y": {"Vzz_1e21_V_per_m2": 0.77, "asymmetry": 0.24}, "Au": {"Vzz_1e21_V_per_m2": 23.2, "asymmetry": 0.09, "Vzz_axis": "along c", "isotope": "197Au", "quadrupole_coupling_size_MHz": 306, "highest_NQR_line_MHz": 153}, "Ga": {"Vzz_1e21_V_per_m2": 6.67, "asymmetry": 0.21, "isotope": "69Ga", "quadrupole_coupling_size_MHz": 27.6, "highest_NQR_line_MHz": 13.9}}}, "structure": {"cell": {"a": 10.456, "b": 4.459, "c": 7.13, "beta": 131.86}, "sites": [["Y", "4i", 0.0371, 0, 0.297], ["Au", "4i", 0.3229, 0, 0.2831], ["Ga", "4i", 0.3422, 0, 0.8945]], "relaxed_in": "r²SCAN", "starting_structure": "a calculated one from the Materials Project"}, "ground_state": {"method": "r²SCAN", "program": "dft", "energy_above_hull_meV_per_atom": 31, "magnetic_order": "none"}, "notes_on_the_results": {"notes": ["By Löwdin's projections in the DFT code, Au's d orbitals hold 9.54 electrons, and dxy + dx²−y² − (dxz + dyz)/2 − dz² is −0.03, with z along the axis of Vzz. These counts move charge from anions to cations, so they compare only between sites with like neighbours, and to about 0.03 electron. A positive imbalance makes Vzz more positive, but uneven p orbitals, which aren't counted, often outweigh it.", "The gradient at Au is less sure than the known error says. Those of linear gold(I) were 11 to 38% too small, and those of square-planar gold(III) up to 1.9 mm/s off, most of all where the measured one is near zero.", "At Y and Ga, a coarser mesh of k-points may change the gradient by up to a quarter, or by 0.04 × 10²¹ V/m² where it is small.", "The remaining notes are on the crystal's structure and ground state.", "The crystal lies 31 meV per atom above another structure of this formula, one built by analogy with a form of CeAgGa, in space group Imm2."]}, "run_times": {"this_property": ["r²SCAN single point with electric field gradients (6 atoms, 3,240 k-points): 18 s on 16 vCPUs (Intel Xeon).", "r²SCAN single point with electric field gradients on a coarser k-mesh as a check (6 atoms, 1,512 k-points): 44 s on 4 vCPUs (Intel Xeon).", "r²SCAN single point (6 atoms, 768 k-points): 32 s on 4 vCPUs (AMD EPYC).", "Together these used 9.9 vCPU-minutes."]}}